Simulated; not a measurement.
{"formula": "Lu2Mn2O7", "space_group": "Fd-3m", "property": "orbital make-up of the electronic states", "method": {"name": "r²SCAN+U (U = 1.7 eV on Mn), with Löwdin's projections of the states", "program": "our DFT code", "known_error": "In our tests on eleven compounds of Cr to Ni, VASP's U, which acts on other orbitals than our DFT code's, gave the d states 1 to 9 points more of the valence edge, in one made the lowest empty state another band's, and moved the d states' centre up by up to 0.4 eV and the anion's p down by up to 0.6 in the five where those were compared, while another choice of orbitals often changes a share by 10 to 60% of itself."}, "notes": ["Our DFT code projects the states on free atoms' orbitals, made orthogonal by Löwdin's method, and our own script averages over energy, so counts and shares are approximate.", "A shell's centre is the mean energy of the middle 80% of its filled states, over all its element's atoms, and its marks are the means around their 10% and 90% points. Its count includes its share of the bonds, so a formally empty shell has one too.", "What a shell has below the lowest energy that is counted, as in the 2s bands of N, O and F, is left out, so its count can be short.", "Energies are from the valence-band top, and states are counted down to −12 eV. A shell may have gaps between its marks, so its centre is a mean and needn't be a level. Weight in a distant band can pull a mark far out, and the centre too.", "The U lowers the filled states of the shell that it acts on and raises the empty ones, so these figures depend on its size.", "The shares of the highest filled and the lowest empty state are means over any states that are degenerate with them. Those within 0.3 eV can differ, since a flatter band nearby can outweigh that state.", "The rest of the states lies in shells that aren't named, such as most elements' outer s, or in no orbital, as between the atoms. Most metals' empty p shells aren't projected on, so their neighbours' counts and shares take in part of that weight.", "The d shell of Lu is wide enough to take in part of the neighbours' states, so its weight in the filled states can be too high.", "r²SCAN puts Lu's filled 4f levels too high, so their centre is too shallow, and their share of the highest filled states can be too high.", "These states are calculated without spin–orbit coupling, which would split Lu 4f.", "The remaining notes are on the crystal's structure and ground state.", "In our tests on oxides, the gap in r²SCAN with a U missed measured ones by 0.5 eV on average, and was about as often too wide as too narrow.", "r²SCAN+U can choose the wrong magnetic order, or give one to a crystal that really has none."], "values": {"filled_shells": {"Lu 5d": {"electrons_per_atom": 1.1, "centre_eV": -3.2, "lower_mark_eV": -5.0, "upper_mark_eV": -1.0}, "Lu 4f": {"electrons_per_atom": 14.0, "centre_eV": -1.94, "lower_mark_eV": -2.4, "upper_mark_eV": -1.4}, "Mn 3d": {"electrons_per_atom": 4.7, "centre_eV": -3.75, "lower_mark_eV": -5.6, "upper_mark_eV": -1.2}, "O 2p": {"electrons_per_atom": 4.9, "centre_eV": -2.61, "lower_mark_eV": -5.0, "upper_mark_eV": -0.6}}, "shares_within_0.3_eV_of_the_valence_band_top_percent": {"O 2p": 86, "Lu 4f": 7, "Mn 3d": 4, "Lu 5d": 2, "the rest": 2}, "shares_within_0.3_eV_of_the_conduction_band_bottom_percent": {"Mn 3d": 57, "O 2p": 28, "Lu 5d": 6, "the rest": 9}, "shares_of_the_highest_filled_state_percent": {"O 2p": 91, "Lu 4f": 6, "Lu 5d": 2, "the rest": 1}, "shares_of_the_lowest_empty_state_percent": {"Mn 3d": 59, "O 2p": 22, "Lu 5d": 8, "the rest": 10}, "other_spins_edge_below_the_valence_band_top_eV": 0.02, "other_spins_edge_above_the_conduction_band_bottom_eV": 1.22, "top_and_bottom_have_opposite_spins": true}, "structure": {"origin_choice": 2, "cell": {"a": 9.811}, "sites": [["Lu", "16c", 0, 0, 0], ["Mn", "16d", 0.5, 0.5, 0.5], ["O", "8a", 0.125, 0.125, 0.125], ["O", "48f", 0.4195, 0.125, 0.125]], "relaxed_in": "r²SCAN+U (U = 1.7 eV on Mn)", "starting_structure": "a calculated one from the Materials Project"}, "ground_state": {"method": "r²SCAN+U", "program": "our DFT code", "energy_above_hull_meV_per_atom": 0, "magnetic_order": "ferromagnetic"}, "run_times": {"this_property": ["Our DFT code, r²SCAN+U single point with density of states (22 atoms, 5×5×5 k-mesh, 10×10×10 k-mesh for the density of states, spin-polarised): 41 s on 16 vCPUs (AMD EPYC)."]}}